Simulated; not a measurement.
{"subject": "A step of wet etching: the Si–H bond of SiH–H on an edge of a ten-atom cage cut from silicon and capped with H, as on a (100) face, attacked in water by HF with H₃O⁺, with 3 further water molecules", "context": "The cluster is a free molecule that stands for one site of silicon, with no lattice to hold it. The etchant is met in acidified HF. Clusters and etchants are crossed systematically, so this needn't be a workable etch, and one step's rate isn't a film's etch rate.", "cluster_smiles": "[SiH2]1[SiH]2[SiH2][SiH]3[SiH2][SiH]1[SiH2][SiH]([SiH2]2)[SiH:1]3[H:2]", "etchant_smiles": "[FH:3].[OH3+]", "numbered_atoms": "1 is the centre, 2 leaves it, and 3 or an atom like it attacks. Protons on N, O, S and halogens are free to move, so the names are of the starting forms.", "total_charge": 1, "method": {"search": "A learned potential (OrbMol-v2), with a correction for the solvent that we fitted to DFT, searched at random for the complexes, intermediates and saddles, with protons passing directly or by way of the other molecules. It kept only paths on which the named etchant breaks the named bond, though a water may bind the centre too, and which leave the cluster's other bonds whole. So an attack by another of the molecules, on another bond or on a capping group may be faster. Most of that search ran on a quicker network that we taught to copy the potential, which then refined the lowest. All structures are closed shells, so no path by way of radicals, or of the solid's own electrons and holes, was searched.", "structures_and_vibrations": "B3LYP-D4 in PySCF, in a C-PCM continuum of water with SMD's radii (but at least 2 Å for metals), then converged the lowest candidates, followed each saddle downhill to both its ends by relaxations in short steps, and gave the vibrations, by differences of its forces. Its basis is def2-SVP on H to F, and def2-TZVP on heavier atoms without the main groups' f functions, with diffuse functions on N, chalcogens and halogens. Every structure, vibration and energy here is from DFT or beyond. ", "energies": "Final energies are single points by PySCF, in the def2-TZVPD basis with density fitting, in SMD's continuum of water at 25 °C, with SMD18's radii for Br and I and at least 2 Å for each metal. Elements past Kr have def2's scalar-relativistic core potentials, and there is no other relativity, no spin–orbit coupling and no counterpoise correction. The second continuum is C-PCM, with 1.2 times the van der Waals radii (1.32 Å for H, and at least 2.4 Å for metals) and no surface tensions. The values in a vacuum are on the same structures. There most ions with two or more negative charges don't bind their last electrons, which only the basis holds in. CCSD(T) is a composite estimate of its basis limit in a vacuum, with ωB97M-V's solvation energy added: Hartree–Fock in quadruple zeta, MP2's correlation extrapolated from triple and quadruple zeta (both by PySCF), and Psi4's DLPNO-CCSD(T) less its local MP2 in triple zeta, with its normal cut-offs, but for a tight one on pairs and looser ones on triples. The bases are jun-cc-pV(n+d)Z for H, B to F and Al to Cl, cc-pwCVnZ for the d block, and aug-cc-pwCVnZ less its highest diffuse shell for the heavier p block, with core potentials from Cu on. The d block's outer cores and the heavier p block's d shells are correlated, and other cores are frozen. On 14 small reactions of ours, the local approximation was 0.014 eV (0.6% of their mean size) from canonical CCSD(T) on average, and at most 0.04 eV (3%), and bound every complex a little too weakly.", "charges_and_bond_orders": "Charges, Wiberg's bond orders (both in intrinsic atomic orbitals) and frontier levels are ωB97M-V's in SMD. Atoms are numbered by their lines in that point's own structure, and angles are in degrees.", "free_energies": "A free energy adds to each method's energy the zero-point and thermal terms of a rigid rotor and harmonic oscillator, with Grimme's free-rotor entropy for soft modes, at 1 mol/L. Each state is the lowest arrangement that was found for it, with no symmetry number or entropy of conformers, so values are for one bond. Changes of conformer and of hydrogen bonds, the moves of protons away from an intermediate's centre or within the reactants' and products' complexes, and a metal's uptake of water are all taken to be fast.", "barriers_and_rates": "The barrier is the largest rise in free energy along the path, from the separate reactants, their complex, or any intermediate that is reached before that rise's top. B3LYP-D4, with estimated thermal terms, judges which minima off the path are so reached. But where such a minimum seemed deep enough to raise the barrier, and its way in lay within about 30 kJ/mol of that top, ωB97M-V at 25 °C settles it for all methods. Every method's barrier is along the path that is lowest by ωB97M-V, which needn't be its own lowest. Rates are Eyring's, with no tunnelling or recrossing. The continuum is that of pure water at 25 °C at every temperature, which is a rough stand-in for a hot or concentrated bath, and its own entropy is counted in the energy. Bringing molecules together costs a gas's entropy here, so a barrier from the separate reactants probably grows too fast with temperature, by roughly 15 kJ/mol in 100 K, and these rates give no reliable activation energy."}, "known_errors": "These calculations missed their check against measurements, in every method. On 31 measured rates of molecules in water, ωB97M-V's barriers are 13 kJ/mol (17%) off on average, which is over a hundredfold in rate. It orders 49 of 53 clearly different pairs of molecules' rates rightly, but its differences are about as far off as the measured ones are large. Against 19 etch rates of Si, Ge and their compounds, each taken as one site's barrier, it's 27 kJ/mol (30%) off, and orders only 16 of 21 clear pairs rightly, so it doesn't predict selectivities. Its 22 activation energies are 30 kJ/mol (51%) too low on average. No molecule tested an oxidation, fluoride's attack on Si, or any bond of Si or Ge but Si–O, and nothing tested HfO₂, ZrO₂, a low-k film or any III–V compound but AlN. For Si–Si and Si–H bonds, ωB97M-V's barriers are 4 kJ/mol (5%) off on average against five etch rates of silicon, in baths with no oxidant. In our own tests, three new searches in place of the one, with an earlier and less thorough way of following them up, moved 102 barriers by 4 kJ/mol (6%) on average, 13 of them by over 10, and by at most 26. Converging and vibrating the structures again in a triple-zeta basis on every atom moved 21 smaller cases' barriers by 1.2 kJ/mol (1.4%) on average, and by at most 4. The forces leave out the grid's response. Adding it, on a finer grid, moved 34 structures' free energies by 0.3 kJ/mol on average (0.4% of a typical barrier), and by at most 3.", "separate_reactants": {"about": "The zero of every level is the cluster alone at 1 mol/L, and the etchant together with its waters at 1 mol/L, each in the continuum. That leaves out the coming together of HF and H₃O⁺ from a dilute bath, whose free energy is +21 kJ/mol by ωB97M-V at 1 mol/L, from three waters round each.", "cluster": {"centre": "Si10", "centre's_charge": 0.24, "centre's_neighbours": [{"atoms": "Si10–H25", "group": "H, which leaves", "length_ang": 1.49, "bond_order": 0.96, "charge": -0.1}, {"atoms": "Si10–Si4", "group": "SiH(Si)(Si)", "length_ang": 2.348, "bond_order": 0.99, "charge": 0.03, "angle_from_the_leaving_atom": 110}, {"atoms": "Si10–Si8", "group": "SiH(Si)(Si)", "length_ang": 2.347, "bond_order": 0.99, "charge": 0.03, "angle_from_the_leaving_atom": 110}, {"atoms": "Si10–H26", "group": "H", "length_ang": 1.49, "bond_order": 0.96, "charge": -0.1, "angle_from_the_leaving_atom": 108}], "highest_filled_eV": -9.508, "lowest_empty_eV": 0.382}, "etchant_with_its_waters": {"molecules": "HF + H₃O⁺ + 3 H₂O", "highest_filled_eV": -12.274, "imaginary_modes_counted_as_real_per_cm": ["30i"]}}, "mechanism": "direct: no adduct of the new group was found to lie on the path", "lowest_path_found": [{"point": "the reactants' complex", "molecules": "Si₁₀H₁₆ + HF + H₃O⁺ + 3 H₂O", "free_energy_at_25_C_kJ_per_mol": {"ωB97M-V": 32.5, "PBE0-D3(BJ)": 28.5, "r²SCAN-D4": 34.1, "LC-ωPBE-D3(BJ)": 29.9, "ωB97M-V in C-PCM": 42.8}, "energy_without_thermal_terms_by_ωB97M-V_kJ_per_mol": -23.8, "centre": "Si10", "centre's_charge": 0.23, "centre's_neighbours": [{"atoms": "Si10–H11", "group": "H, which leaves", "length_ang": 1.49, "bond_order": 0.96, "charge": -0.1}, {"atoms": "Si10–Si4", "group": "SiH(Si)(Si)", "length_ang": 2.345, "bond_order": 0.99, "charge": 0.04, "angle_from_the_leaving_atom": 110}, {"atoms": "Si10–Si8", "group": "SiH(Si)(Si)", "length_ang": 2.346, "bond_order": 0.99, "charge": 0.03, "angle_from_the_leaving_atom": 110}, {"atoms": "Si10–H31", "group": "H", "length_ang": 1.483, "bond_order": 0.96, "charge": -0.11, "angle_from_the_leaving_atom": 108}]}, {"point": "saddle 1", "what": "Between the two ends of its descents, Si10–F12 forms, Si10–H11 breaks, H32 moves from F12 to O14, H37 moves from O14 to O15 and H40 moves from O16 to H11.", "unstable_mode_per_cm": "926i", "that_mode_mostly_changes": ["H11–H40", "O16–H40"], "free_energy_at_25_C_kJ_per_mol": {"ωB97M-V": 98.7, "PBE0-D3(BJ)": 97.4, "r²SCAN-D4": 91.7, "LC-ωPBE-D3(BJ)": 100.4, "ωB97M-V in C-PCM": 114.2}, "energy_without_thermal_terms_by_ωB97M-V_kJ_per_mol": 41.2, "centre": "Si10", "centre's_charge": 0.54, "centre's_neighbours": [{"atoms": "Si10–H11", "group": "H, which leaves", "length_ang": 1.702, "bond_order": 0.45, "charge": -0.26}, {"atoms": "Si10–Si4", "group": "SiH(Si)(Si)", "length_ang": 2.347, "bond_order": 0.95, "charge": 0.04, "angle_from_the_leaving_atom": 86}, {"atoms": "Si10–Si8", "group": "SiH(Si)(Si)", "length_ang": 2.353, "bond_order": 0.96, "charge": 0.01, "angle_from_the_leaving_atom": 89}, {"atoms": "Si10–F12", "group": "F", "length_ang": 1.833, "bond_order": 0.34, "charge": -0.61, "hydrogen_bonds_accepted": 1, "angle_from_the_leaving_atom": 177}, {"atoms": "Si10–H31", "group": "H", "length_ang": 1.484, "bond_order": 0.92, "charge": -0.13, "angle_from_the_leaving_atom": 88}], "other_changing_bonds": [{"atoms": "H11–H40", "length_ang": 1.054, "bond_order": 0.32}, {"atoms": "O14–H37", "length_ang": 1.088, "bond_order": 0.55}, {"atoms": "O15–H37", "length_ang": 1.377, "bond_order": 0.28}, {"atoms": "O16–H40", "length_ang": 1.176, "bond_order": 0.47}]}, {"point": "the products' complex", "molecules": "Si₁₀H₁₅F + H₃O⁺ + H₂ + 3 H₂O", "free_energy_at_25_C_kJ_per_mol": {"ωB97M-V": -40.7, "PBE0-D3(BJ)": -28.0, "r²SCAN-D4": -32.0, "LC-ωPBE-D3(BJ)": -34.6, "ωB97M-V in C-PCM": -37.2}, "energy_without_thermal_terms_by_ωB97M-V_kJ_per_mol": -75.0, "centre": "Si10", "centre's_charge": 0.75, "centre's_neighbours": [{"atoms": "Si10–H11", "group": "H₂, which leaves", "length_ang": 4.334, "bond_order": 0, "charge": 0.01}, {"atoms": "Si10–Si4", "group": "SiH(Si)(Si)", "length_ang": 2.346, "bond_order": 0.97, "charge": 0.0}, {"atoms": "Si10–Si8", "group": "SiH(Si)(Si)", "length_ang": 2.346, "bond_order": 0.97, "charge": -0.01}, {"atoms": "Si10–F12", "group": "F", "length_ang": 1.659, "bond_order": 0.58, "charge": -0.57, "hydrogen_bonds_accepted": 1}, {"atoms": "Si10–H31", "group": "H", "length_ang": 1.486, "bond_order": 0.93, "charge": -0.12}], "imaginary_modes_counted_as_real_per_cm": ["31i", "11i"]}], "barrier": {"at_25_C_kJ_per_mol": {"ωB97M-V": 98.7, "PBE0-D3(BJ)": 97.4, "r²SCAN-D4": 91.7, "LC-ωPBE-D3(BJ)": 100.4, "ωB97M-V in C-PCM": 114.2}, "range_over_the_methods_kJ_per_mol": 22.5, "that_range_as_percent_of_ωB97M-V's_barrier": 23, "by_ωB97M-V_it_runs": "from the separate reactants to saddle 1", "its_parts_by_ωB97M-V_kJ_per_mol": {"energy_in_a_vacuum": 41.1, "the_continuum": 0.1, "zero_point_energy": 1.5, "thermal_enthalpy": 1.2, "minus_T_times_entropy": 54.9}, "the_same_rise_by_the_structures'_B3LYP-D4_kJ_per_mol": 119.8}, "rates": [{"celsius": 25, "barrier_by_ωB97M-V_kJ_per_mol": 98.7, "log10_of_the_rate_per_second_with_1_mol_per_L_of_etchant_with_its_parts_together": {"ωB97M-V": -4.5, "PBE0-D3(BJ)": -4.3, "r²SCAN-D4": -3.3, "LC-ωPBE-D3(BJ)": -4.8, "ωB97M-V in C-PCM": -7.2}}, {"celsius": 80, "barrier_by_ωB97M-V_kJ_per_mol": 109.3, "log10_of_the_rate_per_second_with_1_mol_per_L_of_etchant_with_its_parts_together": {"ωB97M-V": -3.3, "PBE0-D3(BJ)": -3.1, "r²SCAN-D4": -2.3, "LC-ωPBE-D3(BJ)": -3.6, "ωB97M-V in C-PCM": -5.6}}], "net_reaction": {"about": "That bond's reaction with the neutral reagent, between separate molecules in the continuum with no explicit water, each at 1 mol/L but for water, which is pure. Against eight measured equilibria, ωB97M-V's net reactions are 28 kJ/mol (109%) too favourable for the four in which HF replaces a borate's OH, and 6 (47%) off on average for the rest. Against the NBS tables (Wagman et al., J. Phys. Chem. Ref. Data 11, Suppl. 2, 1982), ωB97M-V in SMD hydrates a lone HF 14 kJ/mol (43%) too weakly, and a water 4 kJ/mol (16%) too strongly, which by itself makes the side with HF too high.", "smiles": "F + [SiH2]1[SiH]2[SiH2][SiH]3[SiH2][SiH]1[SiH2][SiH]([SiH2]2)[SiH2]3 >> F[SiH]1[SiH]2[SiH2][SiH]3[SiH2][SiH]([SiH2]2)[SiH2][SiH]1[SiH2]3 + [H][H]", "free_energy_at_25_C_kJ_per_mol": {"ωB97M-V": -75.1, "PBE0-D3(BJ)": -65.8, "r²SCAN-D4": -80.7, "LC-ωPBE-D3(BJ)": -69.3, "CCSD(T)": -71.6, "ωB97M-V in C-PCM": -79.5}, "energy_without_thermal_terms_by_ωB97M-V_kJ_per_mol": -72.4}, "starts_in_the_search": 9863, "series": ["Si–H on cages cut from silicon, in which what changes is the site", "SiH–H on an edge of a ten-atom cage cut from silicon and capped with H, as on a (100) face with each etchant"], "structures_ang": {"the separate cluster": ["Si 2.608 -0.470 -0.555", "Si 1.339 -1.629 1.045", "Si -0.480 -2.666 -0.016", "Si -1.821 -1.046 -1.058", "Si -0.543 0.114 -2.649", "Si 1.279 1.159 -1.601", "Si 0.479 2.664 0.014", "Si -0.793 1.516 1.619", "Si 0.545 -0.113 2.651", "Si -2.605 0.468 0.556", "H 3.126 -1.426 -1.574", "H 3.776 0.179 0.103", "H 2.189 -2.660 1.708", "H -1.287 -3.418 0.986", "H 0.016 -3.638 -1.030", "H -2.979 -1.706 -1.727", "H -0.052 -0.833 -3.688", "H -1.392 1.138 -3.322", "H 2.089 1.896 -2.615", "H -0.364 3.701 -0.643", "H 1.624 3.352 0.674", "H -1.299 2.478 2.642", "H -0.253 -0.840 3.678", "H 1.694 0.539 3.339", "H -3.433 -0.253 1.562", "H -3.466 1.494 -0.097"], "the reactants' complex": ["Si -3.297 -1.169 -2.931", "Si -2.609 -2.933 -1.542", "Si -3.118 -2.388 0.684", "Si -1.986 -0.426 1.299", "Si -2.623 1.343 -0.105", "Si -2.162 0.800 -2.342", "Si 0.145 0.441 -2.584", "Si 0.840 -1.290 -1.160", "Si -0.293 -3.258 -1.758", "Si 0.325 -0.749 1.064", "H 0.788 -1.842 1.964", "F 1.769 2.119 3.859", "O 0.904 3.309 1.766", "O 3.369 0.449 3.338", "O 4.008 0.683 0.720", "O 2.501 2.813 -0.014", "H -3.012 -1.502 -4.355", "H -4.767 -0.967 -2.794", "H -3.326 -4.183 -1.929", "H -4.588 -2.195 0.831", "H -2.712 -3.503 1.585", "H -2.302 -0.079 2.716", "H -1.862 2.568 0.277", "H -4.073 1.640 0.059", "H -2.592 1.918 -3.232", "H 0.881 1.696 -2.259", "H 0.462 0.093 -3.997", "H 2.315 -1.483 -1.291", "H 0.036 -3.626 -3.164", "H 0.141 -4.378 -0.878", "H 1.036 0.494 1.448", "H 2.480 1.353 3.619", "H 1.209 2.830 2.600", "H 0.025 2.957 1.534", "H 1.612 3.062 0.944", "H 3.604 0.488 2.371", "H 3.001 -0.437 3.490", "H 4.956 0.861 0.603", "H 3.833 -0.114 0.191", "H 2.041 2.596 -0.843", "H 3.044 2.012 0.216"], "saddle 1": ["Si 2.337 0.708 -3.541", "Si 1.640 -1.399 -2.768", "Si 2.915 -1.955 -0.874", "Si 2.592 -0.344 0.800", "Si 3.291 1.748 -0.002", "Si 2.003 2.335 -1.879", "Si -0.293 2.424 -1.389", "Si -1.004 0.329 -0.608", "Si -0.652 -1.282 -2.272", "Si 0.297 -0.219 1.274", "H 0.228 -1.857 0.819", "F 0.384 1.517 1.857", "O -3.559 -1.489 1.690", "O -1.804 2.547 2.587", "O -3.204 0.678 3.372", "O -1.558 -3.128 1.230", "H 1.571 1.072 -4.766", "H 3.780 0.655 -3.912", "H 1.870 -2.415 -3.838", "H 2.531 -3.305 -0.376", "H 4.350 -2.016 -1.273", "H 3.376 -0.713 2.016", "H 3.166 2.789 1.056", "H 4.723 1.702 -0.415", "H 2.455 3.660 -2.399", "H -0.570 3.480 -0.376", "H -1.023 2.799 -2.634", "H -2.457 0.395 -0.269", "H -1.393 -0.928 -3.517", "H -1.151 -2.611 -1.818", "H -0.299 -0.618 2.573", "H -0.903 2.185 2.296", "H -2.353 -2.520 1.395", "H -4.332 -1.970 2.029", "H -3.849 -1.112 0.842", "H -2.218 2.960 1.807", "H -2.421 1.710 2.908", "H -2.831 0.322 4.195", "H -3.282 -0.093 2.755", "H -0.620 -2.445 1.032", "H -1.731 -3.595 0.392"], "the products' complex": ["Si -3.243 -2.180 -1.726", "Si -1.976 -0.846 -3.183", "Si 0.034 -1.947 -3.687", "Si 1.247 -2.332 -1.711", "Si -0.024 -3.624 -0.215", "Si -2.050 -2.536 0.265", "Si -1.619 -0.465 1.284", "Si -0.311 0.858 -0.147", "Si -1.485 1.206 -2.154", "Si 1.677 -0.262 -0.695", "H 1.731 3.979 -1.581", "F 2.540 -0.558 0.691", "O 1.897 -0.356 3.411", "O 2.891 2.992 1.254", "O -0.939 2.766 3.247", "O 1.575 2.184 3.324", "H -3.546 -3.485 -2.376", "H -4.536 -1.505 -1.421", "H -2.737 -0.600 -4.442", "H -0.248 -3.255 -4.340", "H 0.851 -1.127 -4.623", "H 2.542 -3.004 -2.017", "H 0.750 -3.834 1.040", "H -0.295 -4.957 -0.819", "H -2.856 -3.385 1.190", "H -2.902 0.241 1.554", "H -0.925 -0.673 2.583", "H 0.005 2.169 0.483", "H -0.676 2.053 -3.072", "H -2.747 1.933 -1.844", "H 2.577 0.592 -1.512", "H -1.223 3.132 2.393", "H 2.059 2.502 2.483", "H 1.070 -0.817 3.625", "H 2.095 -0.604 2.488", "H 2.356 3.138 0.455", "H 1.798 3.236 -1.734", "H 0.586 2.425 3.261", "H -1.169 3.446 3.902", "H 3.557 2.337 0.991", "H 1.668 1.160 3.373"]}, "run_times": ["search by a learned potential (OrbMol-v2) plus a model of solvation (41 atoms): 1,073 s on 32 vCPUs (AMD EPYC).", "convergence of saddles, with the descents to their ends, by B3LYP-D4 in C-PCM water, in PySCF, 3 runs (41 atoms): 2,230 to 14,493 s each on 32 vCPUs (AMD EPYC).", "relaxation of the lowest candidates by B3LYP-D4 in C-PCM water, in PySCF, 2 runs (41 atoms): 1,186 to 2,725 s each on 32 vCPUs (AMD EPYC).", "vibrations by B3LYP-D4 in C-PCM water, in PySCF, 8 runs (26 to 41 atoms): 543 to 2,315 s each on 32 vCPUs (AMD EPYC, Intel Xeon).", "def2-TZVPD single points in PySCF, in four functionals in SMD water, and in ωB97M-V also in C-PCM and a vacuum, 5 runs (41 atoms): 904 to 1,291 s each on 16 vCPUs (AMD EPYC).", "search by a learned potential (OrbMol-v2) plus a model of solvation, 3 runs (15 to 26 atoms): 37 to 392 s each on 16 vCPUs (AMD EPYC).", "relaxation of the lowest candidates by B3LYP-D4 in C-PCM water, in PySCF, 2 runs (26 atoms): 52 to 101 s each on 16 vCPUs (AMD EPYC, Intel Xeon).", "relaxation of the lowest candidates by B3LYP-D4 in C-PCM water, in PySCF, 3 runs (2 to 15 atoms): 12 to 165 s each on 4 vCPUs (AMD EPYC, Intel Xeon).", "vibrations by B3LYP-D4 in C-PCM water, in PySCF, 3 runs (2 to 15 atoms): 4 to 311 s each on 4 vCPUs (AMD EPYC).", "search by a learned potential (OrbMol-v2) plus a model of solvation, 2 runs (2 atoms): 11 to 13 s each on 4 vCPUs (AMD EPYC).", "def2-TZVPD single points in PySCF, in four functionals in SMD water, and in ωB97M-V also in C-PCM and a vacuum, 4 runs (2 to 26 atoms): 5 to 874 s each on 4 vCPUs (AMD EPYC).", "def2-TZVPD single points in PySCF, in four functionals in SMD water, and in ωB97M-V also in C-PCM and a vacuum (26 atoms): 558 s on 8 vCPUs (AMD EPYC)."]}